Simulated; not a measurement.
{"formula": "LiAg3Cl6", "space_group": "Cmmm", "property": "Bader charges", "method": {"name": "r²SCAN, with Bader's analysis of the density", "program": "our DFT code", "known_error": "In our tests on over 100 crystals, our DFT code's and VASP's mean charges of an element differed by 0.01 e in the median, and by about 0.3 e at most, in perchlorates, where our DFT code's match a calculation with all the electrons."}, "notes": ["Sites are numbered by element in the order of the structure's list, and are given only where an element's atoms differ by 0.05 e or more.", "A Bader charge is not an oxidation state: in a salt it's usually smaller, and in an alloy it also counts how the atoms share the space.", "Our own script averages the atoms' charges, and gives any maximum of the density on a bond between two like atoms of a non-metal or metalloid to those atoms.", "Electrons between the atoms, as in an electride, count as an atom's unless the density has a maximum there."], "caution": "The crystal's structure or ground state is in some doubt; see the notes after the results.", "structure": {"cell": {"a": 9.329, "b": 13.047, "c": 3.953}, "sites": [["Li", "2a", 0, 0, 0], ["Ag", "2b", 0.5, 0, 0], ["Ag", "4f", 0.25, 0.25, 0.5], ["Cl", "4j", 0, 0.1433, 0.5], ["Cl", "8p", 0.1837, 0.3741, 0]], "relaxed_in": "r²SCAN", "starting_structure": "a calculated one from the Alexandria database"}, "values": {"mean_charges_e": {"Li": 0.94, "Ag": 0.77, "Cl": -0.54}, "charges_of_unlike_sites_e": {"Cl1": -0.67, "Cl2": -0.47}, "mean_basin_volumes_Å3": {"Li": 4.9, "Ag": 19.1, "Cl": 29.6}}, "ground_state": {"method": "r²SCAN", "program": "our DFT code", "energy_above_hull_meV_per_atom": 71, "magnetic_order": "none"}, "notes_on_the_results": {"notes": ["The remaining notes are on the crystal's structure and ground state.", "By the formula's charges, there are holes on its Ag or its anions, which r²SCAN may spread too far. So the real crystal may have moments or a gap, as most other salts with such holes do in our calculations."]}, "run_times": {"this_property": ["Our DFT code, r²SCAN single point with Bader charges (10 atoms, 360 k-points): 15 s on 4 vCPUs (AMD EPYC)."]}}